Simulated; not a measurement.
{"formula": "Sc6SnP2Se3", "space_group": "C2/m", "property": "orbital make-up of the electronic states", "method": {"name": "r²SCAN, with Löwdin's projections of the states", "program": "our DFT code", "known_error": "In our tests on 61 crystals, our DFT code and VASP agreed within 0.05 eV on a centre and 1 point on a share nine times in ten, but another choice of orbitals often changes a share by 10 to 60% of itself, and typically moves a centre by 0.1 eV, or by 0.3 for an early metal's d and 0.7 for a metal's p."}, "notes": ["Our DFT code projects the states on free atoms' orbitals, made orthogonal by Löwdin's method, and our own script averages over energy, so counts and shares are approximate.", "A shell's centre is the mean energy of the middle 80% of its filled states, over all its element's atoms, and its marks are the means around their 10% and 90% points. Its count includes its share of the bonds, so a formally empty shell has one too.", "Energies are from the Fermi level, and states are counted down to −17 eV. A shell may have gaps between its marks, so its centre is a mean and needn't be a level. Weight in a distant band can pull a mark far out, and the centre too.", "Densities of states are of both spins, and are converged to about 5%, except beside narrow peaks and in dips. Those at the Fermi level are averaged over about 0.1 eV, so beside a steep edge they take in its tail.", "The rest of the states lies in shells that aren't named, such as most elements' outer s, or in no orbital, as between the atoms. Most metals' empty p shells aren't projected on, so their neighbours' counts and shares take in part of that weight.", "The d shell of Sc is wide enough to take in part of the neighbours' states, so its weight in the filled states and at the Fermi level can be too high.", "These states are calculated without spin–orbit coupling, which would split Se 4p and Sn 5p."], "values": {"filled_shells": {"Sc 3d": {"electrons_per_atom": 1.8, "centre_eV": -3.01, "lower_mark_eV": null, "upper_mark_eV": -0.4}, "Sn 5s": {"electrons_per_atom": 1.4, "centre_eV": -7.69, "lower_mark_eV": -8.3, "upper_mark_eV": -5.3}, "Sn 5p": {"electrons_per_atom": 3.3, "centre_eV": -2.02, "lower_mark_eV": -4.8, "upper_mark_eV": -0.9}, "P 3p": {"electrons_per_atom": 4.1, "centre_eV": -3.53, "lower_mark_eV": -5.2, "upper_mark_eV": -2.6}, "Se 4p": {"electrons_per_atom": 4.8, "centre_eV": -4.64, "lower_mark_eV": -5.9, "upper_mark_eV": -3.2}}, "states_at_the_fermi_level_per_eV_per_atom": 0.38, "mean_states_per_eV_per_atom_in_ranges_from_the_fermi_level": {"−1.5 to 0 eV": 0.26, "−0.3 to 0 eV": 0.31, "0 to 0.3 eV": 0.42, "0 to 1.5 eV": 0.74}, "shares_at_the_fermi_level_percent": {"Sc 3d": 82, "Sn 5p": 6, "Se 4p": 5, "P 3p": 2, "the rest": 6}, "states_at_the_fermi_level_per_eV_per_atom_of_its_element": {"Sc 3d": 0.62, "Sn 5s": 0.004, "Sn 5p": 0.25, "P 3p": 0.049, "Se 4p": 0.07}}, "structure": {"cell": {"a": 16.979, "b": 3.842, "c": 7.863, "beta": 103.66}, "sites": [["Sc", "4i", 0.1712, 0, 0.1071], ["Sc", "4i", 0.1743, 0, 0.5715], ["Sc", "4i", 0.4934, 0, 0.7373], ["Sn", "2a", 0, 0, 0], ["P", "4i", 0.3321, 0, 0.6629], ["Se", "2c", 0, 0, 0.5], ["Se", "4i", 0.3347, 0, 0.1682]], "relaxed_in": "r²SCAN", "starting_structure": "a calculated one from the Alexandria database"}, "ground_state": {"method": "r²SCAN", "program": "our DFT code", "energy_above_hull_meV_per_atom": 55, "magnetic_order": "none"}, "notes_on_the_results": {"notes": ["Part of Sc 3d lies far down, among the s bands, which pull its lower mark down to −7.7 eV, so that isn't given as a value.", "Within 1.5 eV of the Fermi level the density of states, per eV and atom and averaged over about 0.1 eV, is highest (1.55) at the upper end of that range. Within 1.5 eV of the Fermi level it is lowest (0.17) at −0.95 eV."]}, "run_times": {"this_property": ["Our DFT code, r²SCAN single point with density of states (12 atoms, 500 k-points, 2,916-point k-mesh for the density of states): 92 s on 16 vCPUs (AMD EPYC)."]}}